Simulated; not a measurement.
{"formula": "Cu2ZnSiSeS3", "space_group": "Cm", "property": "band gap", "method": {"name": "HSE06, without phonons or spin–orbit coupling, but for the values that name the coupling", "program": "dft", "known_error": "In our tests on 80 compounds of Cu or Ag, HSE06 missed the measured gap by 0.35 eV on average, and was usually too narrow."}, "values": {"band_gap_eV": 2.28, "gap_type": "direct", "valence_top_at": "Γ", "conduction_bottom_at": "Γ", "least_direct_gap_eV": 2.28, "band_gap_with_spin_orbit_eV": 2.28}, "structure": {"cell": {"a": 7.52, "b": 7.456, "c": 6.494, "beta": 124.99}, "sites": [["Cu", "4b", 0, 0.2341, 0], ["Zn", "2a", 0.4942, 0, 0.4802], ["Si", "2a", 0.9834, 0, 0.4814], ["Se", "2a", 0.3543, 0, 0.7406], ["S", "2a", 0.8759, 0, 0.7255], ["S", "4b", 0.3677, 0.2673, 0.2394]], "relaxed_in": "r²SCAN", "starting_structure": "a calculated one from the Open Quantum Materials Database"}, "ground_state": {"method": "r²SCAN", "program": "dft", "energy_above_hull_meV_per_atom": 10, "band_gap_eV": 1.44, "magnetic_order": "none"}, "notes_on_the_results": {"notes": ["Spin–orbit coupling doesn't change the gap in r²SCAN on this structure, and so is taken not to change HSE06's."]}, "run_times": {"this_property": ["HSE06 single point with band energies (8 atoms, 100 k-points, bands at 3 k-points): 66 s on 16 vCPUs (AMD EPYC).", "r²SCAN+SOC single point with band energies (8 atoms, 75 k-points, with a search for the band edges): 69 s on 16 vCPUs (AMD EPYC).", "Together these used 36 vCPU-minutes.", "Of these, the runs added for a study of the band edges with spin–orbit coupling used 18 vCPU-minutes."]}}